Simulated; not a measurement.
{"formula": "SrPdZnSn2", "space_group": "P4/nmm", "property": "Bader charges", "method": {"name": "r²SCAN, with Bader's analysis of the density", "program": "our DFT code", "known_error": "In our tests on over 100 crystals, our DFT code's and VASP's mean charges of an element differed by 0.01 e in the median, and by about 0.3 e at most, in perchlorates, where our DFT code's match a calculation with all the electrons."}, "notes": ["Sites are numbered by element in the order of the structure's list, and are given only where an element's atoms differ by 0.05 e or more.", "A Bader charge is not an oxidation state: in a salt it's usually smaller, and in an alloy it also counts how the atoms share the space.", "Our own script averages the atoms' charges, and gives any maximum of the density on a bond between two like atoms of a non-metal or metalloid to those atoms.", "Electrons between the atoms, as in an electride, count as an atom's unless the density has a maximum there.", "The values leave out spin–orbit coupling."], "values": {"mean_charges_e": {"Sr": 1.41, "Pd": -1.0, "Zn": -0.08, "Sn": -0.16}, "charges_of_unlike_sites_e": {"Sn1": 0.21, "Sn2": -0.54}, "mean_basin_volumes_Å3": {"Sr": 20.0, "Pd": 24.7, "Zn": 19.7, "Sn": 27.0}}, "structure": {"origin_choice": 2, "cell": {"a": 4.564, "c": 11.359}, "sites": [["Sr", "2c", 0.25, 0.25, 0.2482], ["Pd", "2c", 0.25, 0.25, 0.6283], ["Zn", "2a", 0.75, 0.25, 0], ["Sn", "2b", 0.75, 0.25, 0.5], ["Sn", "2c", 0.25, 0.25, 0.8621]], "relaxed_in": "r²SCAN", "starting_structure": "a calculated one from the Open Quantum Materials Database"}, "ground_state": {"method": "r²SCAN", "program": "our DFT code", "energy_above_hull_meV_per_atom": 8, "magnetic_order": "none"}, "run_times": {"this_property": ["Our DFT code, r²SCAN single point with Bader charges (10 atoms, 384 k-points): 31 s on 4 vCPUs (AMD EPYC)."]}}